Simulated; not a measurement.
{"formula": "Ti3CoPt2", "space_group": "P4/mmm", "property": "magnetocrystalline anisotropy and orbital moments", "method": {"name": "r²SCAN with spin–orbit coupling, in the projected form, by second variation, summed by tetrahedra", "program": "dft", "known_error": "On 20 ferromagnetic metals in our tests, given their measured structures and orders, it had the measured easy direction for 16 and the anisotropy constant within a factor of two for 10, but another order can reverse its sign. r²SCAN has no unique form for spins that can tilt. On 60 random magnets with small cells, in the DFT code but with smearing, older PAW data and coarser k-meshes, the spin–orbit part in its multicollinear form, which we trust less, differed from the projected form's by a median of 21%, and had the other sign for 6. In the projected form, second variation came within 10% of self-consistent runs for 56 of the 58 of those that had both."}, "notes": ["With so heavy an element, second variation can be a third off a self-consistent result.", "The anisotropy is for 0 K, and includes the dipolar energy. We haven't tested the orbital moments against measurements.", "An element's sites are numbered as they come in the structure.", "The remaining notes are on the crystal's structure and ground state.", "r²SCAN puts the magnetic metals Cr, Fe and Co too low in energy beside many of their compounds, so one that has been made can seem unstable, most of all where that element is among its competing phases.", "r²SCAN can give a metal moments that are too large, or that the real one lacks, and can choose the wrong order."], "caution": "The crystal's structure or ground state is in some doubt; see the notes after the results.", "structure": {"cell": {"a": 2.894, "c": 10.559}, "sites": [["Ti", "1a", 0, 0, 0], ["Ti", "2g", 0, 0, 0.3547], ["Co", "1d", 0.5, 0.5, 0.5], ["Pt", "2h", 0.5, 0.5, 0.183]], "relaxed_in": "r²SCAN", "starting_structure": "a calculated one from the Alexandria database"}, "values": {"anisotropy_constant_MJ_per_m3": -0.87, "anisotropy_energy_meV_per_magnetic_atom": -0.24, "easy_plane_at_right_angles_to": "c", "direction_is_clear_of_the_k_point_error": true, "field_that_turns_it_out_of_the_plane_T": 7.5, "spin_magnetisation_T": 0.29, "orbital_moments_μB": {"spins along c": {"Ti1": 0.006, "Ti2": -0.004, "Co": 0.046, "Pt": 0.0}, "spins along a": {"Ti1": 0.012, "Ti2": -0.002, "Co": 0.043, "Pt": -0.007}}}, "ground_state": {"method": "r²SCAN", "program": "dft", "energy_above_hull_meV_per_atom": 55, "magnetic_order": "ferromagnetic", "kind_of_order_is_decided_in_this_method": false}, "notes_on_the_results": {"notes": ["Spin–orbit coupling is added to the collinear state by second variation. In r²SCAN the spin moments within atomic spheres are Ti1 0.80, Ti2 −0.05, Co 1.45 μB. The magnetic atoms are taken to be those of Ti1 and Co.", "The spins lie in the plane at right angles to c. Along c they cost 0.241 meV per magnetic atom more, so K = −0.87 MJ/m³, to within about 0.05 from the k-points and how they are summed.", "In meV per magnetic atom, the energy along a less that along c is made of −0.203 from spin–orbit coupling in second variation with smearing, −0.028 from removing the smearing and −0.010 from the dipolar fields between the atoms (without a sample's shape). Half the change in each element's spin–orbit energy is Ti +0.001, Co −0.011, Pt −0.157. That splits what two elements cause together equally between them, and would add up to the first part if second order were exact.", "Orbital moments are means over a site's atoms, projected on orthogonalised (Löwdin) atomic orbitals, in second variation, and positive where parallel to the atom's spin.", "As a magnet it has no easy axis, and so no magnetic hardness.", "The dipolar part is summed over the spin density of the run without spin–orbit coupling. It leaves out each atom's field on itself, taking an atom to be all the points that lie nearest to it.", "In its projected form, r²SCAN sees the spin density only along the direction that is being tested, so a tilt of the spins away from that direction has no exchange field.", "The finest k-mesh has 13,122 points. The directions' energies are summed on it by tetrahedra, which have no smearing but converge more slowly with the k-mesh. The density, the spin and orbital moments and the elements' shares have a Gaussian smearing of 0.1 eV. The PAW data and the cutoff, of 627 eV, are the defaults of the DFT code.", "The remaining notes are on the crystal's structure and ground state.", "The magnetic order is undecided, since the lowest states are too close to rank with confidence."]}, "run_times": {"this_property": ["r²SCAN single point (6 atoms, 486 k-points, spin-polarised): 21 s on 4 vCPUs (Intel Xeon).", "NumPy and SciPy, dipolar sum over the spin density: 4 s on 4 vCPUs (Intel Xeon).", "r²SCAN single point with force-theorem magnetic anisotropy, continued from the converged state, 2 runs (6 atoms, 486 k-points, spin-polarised): 2.5 min (3,888-point k-mesh for the non-self-consistent bands) and 5.2 min (13,122-point k-mesh for the non-self-consistent bands) on 4 vCPUs (Intel Xeon).", "Together these used 32 vCPU-minutes."]}}